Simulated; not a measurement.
{"formula": "AlAs", "space_group": "P6_3/mmc", "property": "lattice thermal conductivity", "of": {"temperature_K": 600}, "method": {"name": "the phonons' Boltzmann equation with three-phonon, four-phonon and isotope scattering but none by electrons, and wave-like tunnelling between branches, on forces from r²SCAN", "program": "The DFT code, phono3py 4.13 and FourPhonon 1.3, with our own scripts for the force constants", "known_error": "In our tests near 300 K, some in PBEsol, crystals that were too anharmonic for this method or had imaginary modes came out at 0.3 to 4 times the measured value."}, "notes": ["In r²SCAN the crystal has no gap, or one of under 0.1 eV. Heat that electrons carry, which is most of a good metal's, is left out, and so is their scattering of phonons. In our test, InAs, InSb and black phosphorus, whose calculated gaps are under 0.1 eV, came within 13% of their measured conductivities. Cu, TiC and θ-TaN came within 15% of the lattice's part in published calculations that have that scattering, but W was 4 times as high. Al was about 2 to 3.5 times as high as published even without it. TiN, HfN, TaC and NbC, which were checked for their high values, were 4 to 9 times as high as published lattice parts.", "The supercells' electrons are smeared by 0.2 eV, which weakens any anomaly that comes from the Fermi surface.", "Wavevectors q are in the reciprocal axes of the conventional cell.", "The remaining notes are on the crystal's structure and ground state.", "A real form can lie above another if it is made at high pressure or temperature. DFT can also misrank two forms, as r²SCAN puts rutile above anatase, and hcp Co above bcc."], "caution": "Some of these results are doubtful; see the notes after them.", "structure": {"cell": {"a": 3.761, "c": 5.902}, "sites": [["Al", "2a", 0, 0, 0], ["As", "2c", "1/3", "2/3", 0.25]], "relaxed_in": "r²SCAN", "starting_structure": "a calculated one from the Materials Project"}, "values": {"conductivity_W_per_m_K": null}, "ground_state": {"method": "r²SCAN", "program": "dft", "energy_above_hull_meV_per_atom": 318, "magnetic_order": "none"}, "notes_on_the_results": {"notes": ["The conductivity isn't settled, since at 600 K the calculated widths of its phonons are on average 10.4% of their frequencies, and we trust this perturbation theory only up to 8%. The fitted force constants give no imaginary phonon.", "The solution itself came to 2.26 W/(m K), as a mean over directions. That and the figures below may be far off, and count as no values. In our tests, crystals that were too anharmonic mostly came out at 0.4 to 0.9 times their measured conductivities, but CuI at 4 times. The force constants were fitted to the forces in 84 randomly displaced supercells, without the long-range forces of Born charges, which need a gap.", "By direction, the solution came to 1.92 W/(m K) in the plane of a and b, and 2.94 along c.", "The heat capacity is 2.25 MJ/(m³ K). In displacements as large as classical thermal motion's, the cubic forces are 28% of the harmonic ones. The strongest bonds set that figure, which says little of a loosely held atom. Over all the modes, most of which carry little heat, the phonons' widths are on average 10.4% of their frequencies. Four-phonon collisions make 13% of the scattering of those that carry the heat.", "Half of the heat is carried by phonons below 97 cm⁻¹, and nine tenths below 224, in a spectrum that reaches 404. Half is carried by free paths of over 3.2 nm, in modes that hold 4.3% of the heat capacity. Half is carried by phonons that are faster than 2.9 km/s, and half by those that live longer than 1.1 ps. These medians follow whichever modes still carry the heat, so more scattering can raise them.", "By frequency, in steps of 50 cm⁻¹ from zero, the shares of the heat are 23, 28, 22, 12, 8 and 4%, with 2% above 300. By branch, counted from the lowest at each wavevector, the first 6 carry 14, 24, 26, 7, 7 and 5%, and the other 6 together 18%.", "These are the 8 modes with the largest shares of the heat on this mesh of 3,971 wavevectors, each with its number of equivalent wavevectors, its frequency, speed and lifetime, and their joint share: branch 2 at q = (1/19, 0, 1/11), ×12, 26 cm⁻¹, 3.3 km/s, 29 ps, 4.4%; branch 3 at q = (1/19, 0, 0), ×6, 31 cm⁻¹, 5.7 km/s, 17 ps, 4.4%; branch 2 at q = (1/19, 0, 0), ×6, 18 cm⁻¹, 3.2 km/s, 27 ps, 2.1%; branch 3 at q = (0, 0, 1/11), ×2, 31 cm⁻¹, 5.8 km/s, 19 ps, 1.8%; branch 3 at q = (1/19, 0, 1/11), ×12, 40 cm⁻¹, 5.3 km/s, 3.6 ps, 1.4%; branch 3 at q = (1/19, 1/19, 0), ×6, 53 cm⁻¹, 5.3 km/s, 6.3 ps, 1.1%; branch 3 at q = (2/19, 1/19, 1/11), ×24, 82 cm⁻¹, 5.0 km/s, 2.0 ps, 1.0%; branch 3 at q = (1/19, 1/19, 1/11), ×12, 57 cm⁻¹, 5.3 km/s, 2.8 ps, 0.9%. The modes nearest Γ also stand for the longer waves that the mesh misses, so their shares, and those of the lowest frequencies, depend on the mesh.", "It would be 14% higher without four-phonon scattering, the same with one isotope of each element, and the same by relaxation times. Tunnelling between modes gives 14% of it, or 0.31 W/(m K), which is left out of the shares of the heat above. Our own correction for the longest sound waves, which phono3py's mesh samples poorly, gives 6% of the conductivity. In grains of 100 nm, whose walls scatter every phonon, it is 2.03 W/(m K), or 90% as much. Of the heat in those grains, tunnelling aside, half is carried below 106 cm⁻¹ and nine tenths below 228, and the lowest three branches carry 59%. With the bulk crystal's tunnelling, the conductivity within such a grain is 1.69 W/(m K) along a, 1.69 along b and 2.71 along c. Tunnelling isn't calculated again for the mean values without four-phonon scattering, with one isotope of each element and in grains, but is held at 0.31 W/(m K).", "By the fitted force constants, the lowest optical mode at Γ is 168 cm⁻¹, moving the atoms mostly perpendicular to c, with 100% of its kinetic energy on As; and the lowest mode of the waves that double the cell, at A, is 79 cm⁻¹, moving the atoms mostly perpendicular to c, with 65% of its kinetic energy on As and 35% on Al.", "At 600 K its phonons are strongly damped. Heat then also shifts their frequencies, which is left out, and can change the value by a third or more.", "A separate calculation of its harmonic spectrum, by frozen waves, found no imaginary mode at its own wavevectors.", "The remaining notes are on the crystal's structure and ground state.", "The crystal lies 318 meV per atom above another structure of this formula, a measured one (COD 1540257) in space group F-43m."]}, "run_times": {"this_property": ["Drawing of randomly displaced supercells: 1 s on 4 vCPUs (AMD EPYC).", "r²SCAN single point, 80 runs: from 7 s (16 atoms, 80 k-points) to 49 s (32 atoms, 96 k-points) on 16 vCPUs (AMD EPYC), summing to 21 min.", "r²SCAN single point, 8 runs (16 atoms, 4×4×4 k-mesh): 23 to 26 s each on 4 vCPUs (AMD EPYC), summing to 3.2 min.", "phono3py and FourPhonon, phonon Boltzmann transport with three-phonon scattering and randomly sampled four-phonon processes, after a fit of force constants to given forces (4 atoms, 3,971 three-phonon q-points): 3.9 min on 16 vCPUs (Intel Xeon).", "Together these used 7.0 vCPU-hours."]}}